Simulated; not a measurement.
{"formula": "LaGaZrO5", "space_group": "C2/c", "property": "orbital make-up of the electronic states", "method": {"name": "r²SCAN, with Löwdin's projections of the states", "program": "our DFT code", "known_error": "In our tests on 61 crystals, our DFT code and VASP agreed within 0.05 eV on a centre and 1 point on a share nine times in ten, but another choice of orbitals often changes a share by 10 to 60% of itself, and typically moves a centre by 0.1 eV, or by 0.3 for an early metal's d and 0.7 for a metal's p."}, "notes": ["Our DFT code projects the states on free atoms' orbitals, made orthogonal by Löwdin's method, and our own script averages over energy, so counts and shares are approximate.", "A shell's centre is the mean energy of the middle 80% of its filled states, over all its element's atoms, and its marks are the means around their 10% and 90% points. Its count includes its share of the bonds, so a formally empty shell has one too.", "What a shell has below the lowest energy that is counted, as in the 2s bands of N, O and F, is left out, so its count can be short.", "Energies are from the valence-band top, and states are counted down to −12 eV, or −17 for Ga 4s. A shell may have gaps between its marks, so its centre is a mean and needn't be a level. Weight in a distant band can pull a mark far out, and the centre too.", "The shares of the highest filled and the lowest empty state are means over any states that are degenerate with them. Those within 0.3 eV can differ, since a flatter band nearby can outweigh that state.", "The rest of the states lies in shells that aren't named, such as most elements' outer s, or in no orbital, as between the atoms. At the lowest empty state it is so large that the named shells are a poor description. Most metals' empty p shells aren't projected on, so their neighbours' counts and shares take in part of that weight.", "The d shell of La is wide enough to take in part of the neighbours' states, so its weight in the filled states can be too high.", "The f shell of La is empty in the free atom, so its count is mixed in from other states, and its weight in the filled states depends much on the projection.", "r²SCAN puts the empty f levels of La too low, so their share of the lowest empty states can be too high.", "The remaining notes are on the crystal's structure and ground state.", "The gap in r²SCAN is typically 20 to 30% too narrow, by our tests."], "structure": {"cell": {"a": 6.886, "b": 9.394, "c": 7.479, "beta": 112.22}, "sites": [["La", "4e", 0, 0.3339, 0.25], ["Ga", "4e", 0, 0.6803, 0.25], ["Zr", "4a", 0, 0, 0], ["O", "4e", 0, 0.0851, 0.25], ["O", "8f", 0.111, 0.2068, 0.6109], ["O", "8f", 0.1817, 0.4455, 0.9234]], "relaxed_in": "r²SCAN", "starting_structure": "a calculated one from the Alexandria database"}, "values": {"filled_shells": {"La 5d": {"electrons_per_atom": 1.0, "centre_eV": -2.13, "lower_mark_eV": -3.8, "upper_mark_eV": -0.7}, "La 4f": {"electrons_per_atom": 0.2, "centre_eV": -1.22, "lower_mark_eV": -2.9, "upper_mark_eV": -0.3}, "Ga 4s": {"electrons_per_atom": 0.5, "centre_eV": -4.99, "lower_mark_eV": -6.3, "upper_mark_eV": -3.7}, "Ga 4p": {"electrons_per_atom": 0.7, "centre_eV": -2.85, "lower_mark_eV": -3.5, "upper_mark_eV": -1.4}, "Zr 4d": {"electrons_per_atom": 1.7, "centre_eV": -2.58, "lower_mark_eV": -4.0, "upper_mark_eV": -1.1}, "O 2p": {"electrons_per_atom": 4.9, "centre_eV": -1.62, "lower_mark_eV": -3.6, "upper_mark_eV": -0.4}}, "shares_within_0.3_eV_of_the_valence_band_top_percent": {"O 2p": 94, "La 5d": 1, "La 4f": 1, "Zr 4d": 1, "the rest": 3}, "shares_within_0.3_eV_of_the_conduction_band_bottom_percent": {"Zr 4d": 36, "La 4f": 24, "La 5d": 11, "Ga 4s": 8, "O 2p": 5, "Ga 4p": 1, "the rest": 15}, "shares_of_the_highest_filled_state_percent": {"O 2p": 95, "La 5d": 1, "La 4f": 1, "Zr 4d": 1, "the rest": 2}, "shares_of_the_lowest_empty_state_percent": {"Zr 4d": 26, "Ga 4s": 17, "La 4f": 8, "La 5d": 6, "O 2p": 2, "the rest": 40}}, "ground_state": {"method": "r²SCAN", "program": "our DFT code", "energy_above_hull_meV_per_atom": 33, "magnetic_order": "none"}, "run_times": {"this_property": ["Our DFT code, r²SCAN single point with density of states (16 atoms, 100 k-points, 968-point k-mesh for the density of states): 40 s on 16 vCPUs (AMD EPYC)."]}}